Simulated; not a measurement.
{"formula": "BaCuSF", "space_group": "P4/nmm", "property": "surface energy and band edges", "of": {"face": "(1 0 2)", "termination": "CuF, with Ba at 0.43 Å beneath it as cut"}, "method": {"name": "r²SCAN on a slab, with HSE06 for the band edges that are marked so", "program": "dft", "known_error": "In our tests on ten faces, ionisation energies were on average 0.4 eV off in HSE06 and 0.8 in r²SCAN, and up to 1.1 and 1.7 too low (MgO), and seven faces' affinities 0.3 and 0.4 eV off on average, and up to 0.9 and 1.2; the surface energy is untested."}, "notes": ["The band edges are the crystal's own, and leave out the face's states in the gap.", "The cut breaks 8.0 Ba–S (3.31 Å), 4.0 Ba–F (2.61 Å) and 4.0 Cu–S (2.42 Å) bonds per nm², besides 4.0 Cu–Cu (2.89 Å) contacts, for the two new faces together.", "The slab is bare and stoichiometric. A learned potential (PET-OMat) chose its cut and starting positions, from which r²SCAN relaxed it, with its middle held. A reconstruction may have been missed.", "The remaining notes are on the crystal's structure and ground state.", "r²SCAN puts Cu's and Ag's filled d levels too high, so such a compound's gap is typically 0.6 to 1.1 eV too narrow, and can close."], "structure": {"origin_choice": 2, "cell": {"a": 4.092, "c": 9.071}, "sites": [["Ba", "2c", 0.25, 0.25, 0.3209], ["Cu", "2a", 0.75, 0.25, 0], ["S", "2c", 0.25, 0.25, 0.8568], ["F", "2b", 0.75, 0.25, 0.5]], "relaxed_in": "r²SCAN", "starting_structure": "a calculated one from the Materials Project", "slab": {"atoms": 48, "thickness_A": 18.2, "surface_cell": {"a": 4.09, "b": 12.22, "gamma": 90.0}}}, "values": {"surface_energy_J_per_m2": 0.47, "ionisation_energy_eV": 3.25, "electron_affinity_eV": 1.39, "ionisation_energy_hse06_eV": 3.86, "electron_affinity_hse06_eV": 1.1, "gap_at_face_eV": 1.67, "filled_surface_states_above_valence_top_eV": 0.19, "tensile_surface_stress_averaged_over_directions_N_per_m": 1.0, "outer_atoms_move_out_from_slab_middle_A": {"Cu": -0.53, "F": 0.14}}, "ground_state": {"method": "r²SCAN", "program": "dft", "energy_above_hull_meV_per_atom": 0, "magnetic_order": "none"}, "run_times": {"this_property": ["The learned potential PET-OMat, first guess at the structure, which DFT may not use (8 atoms): 13 s on 4 vCPUs (Intel Xeon).", "The learned potential PET-OMat, screening and relaxations of candidate slabs, 3 runs (at most 128 atoms): from 31 s (1 face) to 3.8 min (12 faces) on 16 vCPUs, summing to 5.0 min.", "r²SCAN relaxation in a fixed cell, 6 runs (8 k-points, cell with vacuum): from 16 s (24 atoms, 5 steps) to 39 s (48 atoms, 4 steps) on 16 vCPUs (AMD EPYC), summing to 2.9 min.", "r²SCAN single point, 9 runs: from 4 s (8 atoms, 90 k-points) to 30 s (24 atoms, 15 k-points, cell with vacuum) on 4 vCPUs (AMD EPYC), summing to 2.6 min.", "r²SCAN single point, 3 runs (cell with vacuum): from 16 s (40 atoms, 15 k-points) to 26 s (48 atoms, 10 k-points) on 16 vCPUs (AMD EPYC), summing to 59 s.", "r²SCAN single point with band energies, 3 runs (bands at 21 k-points, cell with vacuum): from 38 s to 53 s (both of those: 40 atoms, 15 k-points) on 16 vCPUs (AMD EPYC), summing to 2.4 min.", "r²SCAN single point with band energies, 2 runs (8 atoms, bands at 1 k-point): 4 s (64 k-points) and 6 s (75 k-points) on 4 vCPUs (AMD EPYC).", "HSE06 single point (8 atoms, 64 k-points): 9 s on 16 vCPUs (AMD EPYC).", "HSE06 single point, 3 runs (cell with vacuum): from 3.1 min (24 atoms, 6 k-points) to 4.2 min (32 atoms, 3 k-points) on 16 vCPUs (AMD EPYC), summing to 11 min.", "Together these used 6.3 vCPU-hours.", "These runs were for 3 cuts of its faces together."]}}